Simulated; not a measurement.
{"formula": "Zn3MnS4", "space_group": "P3m1", "property": "effective masses", "method": {"name": "r²SCAN without spin–orbit coupling or phonons, as the bare bands' conductivity masses, averaged over each edge's carriers at 300 K", "program": "The DFT code and BoltzTraP2 26.3.1", "known_error": "We have no test on magnets or on bands as narrow as its electrons' and holes', whose masses depend strongly on the functional, and whose real carriers often hop as small polarons."}, "notes": ["A carrier's mass is the harmonic mean over directions.", "The distance to the next band is the least at one k-point, among the states within 0.1 eV of the edge.", "The masses are averaged over magnetic domains.", "The moments are held in their order, which a real crystal may have lost at 300 K. Another order, even of nearly the same energy, can halve or double a heavy mass.", "Values are capped at 50 mₑ. A heavier mass is only rough, and the interpolation's noise can make it far too light.", "The magnetic cell is 4 times as large as the crystal's primitive cell. That folds the bands, so the next band can be the same one, brought from another wavevector.", "The remaining notes are on the crystal's structure and ground state.", "r²SCAN can choose the wrong magnetic order, or give one to a crystal that really has none."], "caution": "Some of these results are doubtful; see the notes after them.", "structure": {"cell": {"a": 3.825, "c": 12.655}, "sites": [["Zn", "1a", 0, 0, 0], ["Zn", "1a", 0, 0, 0.4919], ["Zn", "1b", "1/3", "2/3", 0.2459], ["Mn", "1b", "1/3", "2/3", 0.745], ["S", "1a", 0, 0, 0.307], ["S", "1a", 0, 0, 0.8152], ["S", "1b", "1/3", "2/3", 0.0609], ["S", "1b", "1/3", "2/3", 0.5542]], "relaxed_in": "r²SCAN", "starting_structure": "a calculated one from the Materials Project"}, "values": {"electron_mass_mₑ": 4.5, "electron_masses_by_direction_mₑ": {"in the ab plane": 4.1, "along c": 5.7}, "electron_density_of_states_mass_mₑ": 4.2, "effective_density_of_conduction_states_at_300_K_per_cm3": 2.2e+20, "distance_to_the_next_conduction_band_of_its_spin_eV": 0.0, "hole_mass_mₑ": 6.6, "hole_masses_by_direction_mₑ": {"in the ab plane": 4.5, "along c": "over 50"}, "hole_density_of_states_mass_mₑ": 7.3, "effective_density_of_valence_states_at_300_K_per_cm3": 4.9e+20, "distance_to_the_next_valence_band_of_its_spin_eV": 0.04}, "ground_state": {"method": "r²SCAN", "program": "dft", "energy_above_hull_meV_per_atom": 10, "magnetic_order": "antiferromagnetic"}, "notes_on_the_results": {"notes": ["Holes: 4.49 mₑ in the ab plane and 160 along c, with a harmonic mean of 6.64. Their density-of-states mass, with all bands and valleys, is 7.29 mₑ. At the edge's own wavevector, the next band of its spin lies 0.24 eV lower. Among the states within 0.1 eV of the edge, that vertical distance falls to about 0.04 eV.", "HSE06 puts a band edge in another valley, so the masses may differ from these.", "The remaining notes are on the crystal's structure and ground state.", "A non-collinear magnetic order, of which none was calculated, is likely to be lower.", "In its magnetic order, a distortion shifts atoms by up to 0.03 Å, which is averaged out in the structure that is given.", "Without a U, the gap in r²SCAN of a compound with moments on an open d shell can be several times too narrow."]}, "run_times": {"this_property": ["r²SCAN single point with band energies, 7 runs (32 atoms, 72 k-points, spin-polarised): from 36 s (bands at 1 k-point) to 7.8 min (bands at 320 k-points) on 16 vCPUs (AMD EPYC), summing to 31 min.", "BoltzTraP2, band interpolation and Boltzmann transport (32 atoms, 18 bands, 555 irreducible k-points): 23 s on 4 vCPUs (AMD EPYC).", "Together these used 8.3 vCPU-hours."]}}